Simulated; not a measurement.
{"defect": "interstitial H", "place": "2.1 Å into the β-Ga₂O₃ from interface 2, β-Ga₂O₃(010) over amorphous SiO₂", "stack": "amorphous SiO₂ on β-Ga₂O₃(010)", "series": ["interstitial H in a stack of amorphous SiO₂ on β-Ga₂O₃(010), by its depth at interface 2, β-Ga₂O₃(010) over amorphous SiO₂"], "model": "The clean cell has 280 atoms and is 12.2 × 11.6 Å in the plane. It repeats 12 Å of β-Ga₂O₃ and 13 Å of amorphous SiO₂, with no vacuum. The periodic stack has 12 Å of β-Ga₂O₃(010), at its own lattice, and 13 Å of amorphous SiO₂, with two abrupt interfaces and no hydrogen. The glass was melted and quenched between the crystal's faces, with springs to keep the crystal whole, on the learned potential NEP89, and then annealed on the learned potential PET-MAD, while a restraint kept the layers from polarising along the normal. This one was chosen from 10 that r²SCAN relaxed, by their energies, gaps, built-in fields and odd coordinations. r²SCAN aged it by keeping whichever of 350 local disturbances lowered it, and relaxed its atoms and its period. In r²SCAN the clean stack has filled states on the interfaces' O up to 0.9 eV over the crystal's valence edge, which can take a hole from a defect. It is one model of many possible local structures.", "method": "Plane-wave PAW DFT in our DFT code, with waves that fade out about a cutoff of 510 eV and end at 561, the one k-point (¼, ¼, ¼) and 0.01 eV of Gaussian smearing. The meta-GGA r²SCAN and the screened hybrid HSE06 each relaxed all the atoms, at a fixed lattice. The learned potential PET-MAD, which knows no charge, relaxed 70 starts near this site and proposed 32 forms. Rough neutral single points, and then the relaxed states' orbitals, suggested which charges could be stable with the Fermi level between about 0.0 and 4.5 eV on HSE06's scale below. No charge past ±4 was tried, nor past ±2 in a cell that differs from the clean one only by an O atom or an added H. r²SCAN relaxed the likeliest forms, and some that were built by rule, with the charge +1, 0 or −1. In each charge that it held, it also relaxed any new form among the lowest two that another learned potential found from those forms and 32 or more distortions. That search had two rounds, whose starts and forms are counted together, repeats included. The second had more and other distortions, and handed up to twice as many forms to r²SCAN. HSE06 relaxed the lowest of them and further starts, with the charge +1, 0 or −1. Each charge's lowest state was then solved again, in every functional, with a free spin and a search for lower electronic states. A charge counts only if it stays at the defect. Its periodic images are removed by this study's own solution of Komsa and Pasquarello's model, with a Gaussian charge and a fitted dipole between layers of calculated permittivity, lined up at the far atoms. As a check, HSE06 relaxed each state again in a cell of twice the area, without that search. A layer's band edges are calculated apart, in the same functional on a k-mesh, and lined up by the potential at its inner atoms. They are the bulk material's, and lack a thin layer's confinement, though a monolayer's are those of the lone sheet. A crystal's have r²SCAN's shift from spin–orbit coupling, which nothing else has, and a glass's lie in the tails of its bands. No energy has vibrations or temperature.", "known_errors": "Against 10 measured levels of dangling bonds at Si and SiC under SiO₂, HSE06 was 0.58 eV off on average (28% of the gap). That failed our check, as it did no better between like cases than predicting no change. On Si its +1/0 levels were on average 0.31 eV too low (28%), and its 0/−1 levels 0.13 eV too high (12%). On SiC those of a C adatom over a second-layer C, which may not be the measured centre, were 2.01 eV too high (62%). Against 46 measured levels of main-group defects in bulk crystals, placed in the middle of such stacks' channels, HSE06 gave a value for 43, and was 0.13 eV off on average (7% of the gap). That missed our marks, but beat predicting no change between like cases. Against 24 measured levels of transition metals placed likewise, HSE06 was 0.18 eV off on average (13% of the gap). That passed our check. Against 9 measured levels in insulators, which are less surely assigned, HSE06 gave a value for 7, and was 0.54 eV off on average (8% of the insulator's calculated gap), mostly too low. That missed our marks, but beat predicting no change between like cases. Against 36 measured valence offsets at insulators, HSE06 was 0.73 eV off on average (36% of their size), mostly too low. That missed our marks, but beat predicting no change between like cases. HSE06's isotropic hyperfine couplings were a median of 22% from 9 measured ones. That missed our marks, but beat predicting no change between like cases. This stack's HSE06 barrier for holes from β-Ga₂O₃ into amorphous SiO₂, as a mean over its interfaces, is 0.86 eV (86%) under the median of 3 laboratories' measurements, which span 0.8 eV. A 4×4 k-mesh moved r²SCAN's formation energies of seven defects by up to 0.03 eV (about 1%) in a stack on Si that is 12 Å wide, and a Si vacancy's by 0.18 eV (about 5%) in one of 11 Å. The search for forms had one round unless the method says two, and it can miss a lower one, above all in a glass. After one round, a harder search put some charge over 0.1 eV lower in r²SCAN in 18 of 70 random defects, by 0.55 eV on average (19% of those formation energies) and up to 1.3. After two, a third round did so in 8 of 50 others, by 0.47 eV on average (23% of those formation energies) and up to 1.0. A state with fewer than two unpaired electrons had our DFT code's light search for lower electronic states, and its standard one lowered none of 180 such states. In 139 defects, VASP's r²SCAN levels on the same structures differed by 0.02 eV on average (0.8% of the first layer's HSE06 gap).", "notes": ["In HSE06's charge −1 the H is no atom or hydride, but still a proton on an anion, and each electron beyond charge +1 lies on the stack's own atoms beside it.", "In HSE06 the valence band of amorphous SiO₂ reaches into the gap of β-Ga₂O₃, to 0.23 eV, so a level or a Fermi level under that lies in that band.", "At a level outside the gap of β-Ga₂O₃, one of the two charges would in time give its carrier to those bands. It stays at the defect here, since this thin cell's gap is wider or its own atoms hold it."], "conventions": "Edges, levels and orbitals count from each functional's own valence edge of β-Ga₂O₃, where that layer comes nearest to the defect. A formation energy has the Fermi level there, and exchanges atoms with H₂ molecules. Atoms keep their numbers in the clean stack. The near atoms' places count from the defect's centre, with z across the layers. Each is at its periodic image nearest that, so a bond may cross the cell's edge. An IAO charge is an atom's charge in our DFT code's intrinsic atomic orbitals. A distortion includes any shift of whole layers against each other, which so small a cell can exaggerate.", "band_edges_eV": {"HSE06": {"β-Ga₂O₃": {"valence": 0.0, "conduction": 4.19}, "amorphous SiO₂": {"valence": 0.23, "conduction": 7.7}}, "HISS": {"β-Ga₂O₃": {"valence": 0.0, "conduction": 5.35}, "amorphous SiO₂": {"valence": 0.23, "conduction": 8.77}}, "TASK": {"β-Ga₂O₃": {"valence": 0.0, "conduction": 4.22}, "amorphous SiO₂": {"valence": 0.18, "conduction": 8.67}}, "r²SCAN": {"β-Ga₂O₃": {"valence": 0.0, "conduction": 3.02}, "amorphous SiO₂": {"valence": 0.2, "conduction": 6.56}}, "G₀W₀ from HSE06, in the bulk crystal, on HSE06's scale, with no like correction to the defect's levels": {"known_error": "G₀W₀'s edges aren't shown to be better than the hybrids'. It has no vertex terms or vibrations, its gap of Si is 1.41 eV, or 26% over the 1.12 measured at room temperature, and a start from r²SCAN made seven crystals' gaps 6 to 15% narrower.", "β-Ga₂O₃": {"valence": -1.09, "conduction": 4.38}}}, "lowest held charges as the Fermi level rises through the gap of β-Ga₂O₃": {"HSE06": ["+1"], "HISS": ["+1", "−1"], "TASK": ["+1", "−1"], "r²SCAN": ["+1"]}, "charge_transition_levels": [{"charges": "+1/−1", "eV": {"HSE06": 4.37, "HISS": 5.13, "TASK": 3.84, "r²SCAN": 3.44}, "against β-Ga₂O₃": {"over the conduction edge": ["HSE06", "r²SCAN"], "in the gap": ["HISS", "TASK"]}, "in_HSE06": {"both_charges_can_be_the_lowest": true, "mass_weighted_distortion_angstrom_root_u": 10.6, "note": "The two charges differ in their bonds, so the distortion and any relaxation energy include that rebonding, which may have a barrier.", "from the edges of β-Ga₂O₃, eV": {"over_valence": 4.37, "under_conduction": -0.18}, "from the edges of amorphous SiO₂, eV": {"over_valence": 4.14, "under_conduction": 3.33}, "eV in a cell of twice the area": 4.38}}], "charge_states": [{"charge": "+1", "formation_energy_eV": {"HSE06": -4.22, "HISS": -4.92, "r²SCAN": -3.26}, "in_HSE06": {"net_spin_moment_mu_B": 0, "atoms": [{"atom": "H281", "bonds_angstrom": {"O131": 0.981}, "iao_charge": 0.39}, {"atom": "Ga2", "bonds_angstrom": {"O150": 1.82, "O249": 1.822, "O275": 1.954, "O117": 2.031, "O235": 2.067}, "iao_charge": 1.15, "iao_charge_in_the_clean_stack": 1.15}, {"atom": "O131", "bonds_angstrom": {"H281": 0.981, "Ga11": 1.857, "Ga21": 1.926}, "bond_angles_degrees": [102.1, 123.6, 129.4], "iao_charge": -0.7, "iao_charge_in_the_clean_stack": -0.77}], "new_bonds_angstrom": {"O131–H281": 0.98}, "broken_bonds_angstrom": {"Ga2–O131": 2.79}, "largest_move_of_a_host_atom_angstrom": {"within 5 Å": 0.37, "beyond": 0.2}, "included_correction_for_periodic_images_eV": 0.1, "near_atoms_angstrom": {"H281": [0.0, 0.0, 0.0], "O131": [0.75, 0.39, 0.5], "O140": [-0.49, -1.36, -0.99], "Ga11": [2.08, -0.88, 0.24], "O275": [-1.52, 1.68, -1.02], "O150": [0.52, 0.62, -2.42], "Si200": [-0.3, -0.74, -2.47], "Ga21": [0.53, 1.66, 1.93], "O102": [-1.0, -1.8, 1.73], "O110": [-1.46, 1.37, 1.84], "Ga2": [0.29, 2.21, -1.57], "Ga24": [-2.15, -0.38, 1.68], "Ga12": [-0.6, -2.83, 0.15], "O135": [1.44, -2.62, 0.44], "O117": [0.07, 3.07, 0.26], "O121": [-3.26, -0.47, 0.12], "O149": [3.0, -0.63, -1.25], "O235": [2.32, 2.39, -1.24], "O249": [0.28, 3.42, -2.93]}}, "change of HSE06's formation energy in a cell of twice the area, eV": 0.01, "higher_forms_without_the_electronic_search": {"r²SCAN": [{"eV_higher": 0.6, "net_spin_moment_mu_B": 0, "new_bonds_angstrom": {"Ga11–O140": 2.0, "O97–H281": 0.99}, "broken_bonds_angstrom": {"Ga11–O97": 2.6}}, {"eV_higher": 0.68, "net_spin_moment_mu_B": 0, "new_bonds_angstrom": {"Ga11–O140": 1.98, "O97–H281": 0.99}, "broken_bonds_angstrom": {"Ga7–O234": 2.43, "Ga11–O97": 2.58}}]}}, {"charge": "−1", "formation_energy_eV": {"HSE06": 4.53, "HISS": 5.35, "r²SCAN": 3.61}, "in_HSE06": {"net_spin_moment_mu_B": 0, "atoms": [{"atom": "H281", "bonds_angstrom": {"O131": 0.985}, "iao_charge": 0.38}, {"atom": "Ga2", "bonds_angstrom": {"O150": 1.819, "O249": 1.835, "O275": 1.975, "O117": 2.016, "O235": 2.054}, "iao_charge": 1.15, "iao_charge_in_the_clean_stack": 1.15}, {"atom": "O131", "bonds_angstrom": {"H281": 0.985, "Ga11": 1.897, "Ga21": 1.907}, "bond_angles_degrees": [99.2, 123.6, 130.3], "iao_charge": -0.71, "iao_charge_in_the_clean_stack": -0.77}, {"atom": "Ga6", "bonds_angstrom": {"O143": 2.07, "O124": 2.161}, "bond_angles_degrees": [81.6], "iao_charge": 0.49, "iao_charge_in_the_clean_stack": 1.22}, {"atom": "O135", "bonds_angstrom": {"Ga11": 1.801, "Ga23": 1.913, "Ga12": 1.922}, "bond_angles_degrees": [106.5, 117.1, 133.8], "iao_charge": -0.78, "iao_charge_in_the_clean_stack": -0.76}, {"atom": "O278", "bonds_angstrom": {"Si163": 1.621, "Ga15": 1.807}, "bond_angles_degrees": [128.5], "iao_charge": -0.83, "iao_charge_in_the_clean_stack": -0.77}], "new_bonds_angstrom": {"O131–H281": 0.99}, "broken_bonds_angstrom": {"Ga2–O131": 2.74, "Ga6–O135": 3.11, "Ga6–O278": 2.53}, "largest_move_of_a_host_atom_angstrom": {"within 5 Å": 0.33, "beyond": 1.17}, "included_correction_for_periodic_images_eV": 0.1, "near_atoms_angstrom": {"H281": [0.02, -0.03, -0.01], "O131": [0.77, 0.4, 0.47], "O140": [-0.49, -1.32, -0.99], "Ga11": [2.08, -0.95, 0.23], "O275": [-1.54, 1.69, -1.04], "Ga21": [0.54, 1.66, 1.88], "Si200": [-0.28, -0.74, -2.48], "O150": [0.51, 0.64, -2.48], "Ga2": [0.31, 2.19, -1.55], "O110": [-1.45, 1.37, 1.83], "O102": [-1.04, -1.82, 1.72], "Ga24": [-2.14, -0.39, 1.67], "Ga12": [-0.48, -2.83, 0.13], "O135": [1.37, -2.57, 0.57], "O117": [0.09, 3.07, 0.25], "O149": [2.97, -0.55, -1.24], "O121": [-3.26, -0.44, 0.14], "O235": [2.34, 2.33, -1.26], "O143": [-0.08, -4.21, -1.03], "O249": [0.29, 3.43, -2.9], "Ga23": [1.85, -4.01, 1.73], "O278": [3.77, -3.09, -1.23], "Ga6": [1.83, -4.63, -1.71], "Ga15": [4.67, -3.04, 0.34], "O124": [2.08, -5.26, 0.34], "Si163": [4.32, -2.76, -2.72]}}, "change of HSE06's formation energy in a cell of twice the area, eV": 0.03, "higher_forms_without_the_electronic_search": {"r²SCAN": [{"eV_higher": 0.48, "net_spin_moment_mu_B": 0, "new_bonds_angstrom": {"Ga8–O234": 2.21, "Ga11–O140": 1.98, "O97–H281": 0.99}, "broken_bonds_angstrom": {"Ga6–O135": 3.22, "Ga6–O278": 2.48, "Ga7–O234": 2.56, "Ga11–O97": 2.63}}, {"eV_higher": 0.81, "net_spin_moment_mu_B": 0, "new_bonds_angstrom": {"Ga8–O234": 2.19, "Ga11–O140": 1.93, "O135–H281": 1.03}, "broken_bonds_angstrom": {"Ga6–O135": 3.3, "Ga6–O278": 2.44, "Ga7–O234": 2.55, "Ga11–O97": 2.72, "Ga12–O135": 2.36}}, {"eV_higher": 0.84, "net_spin_moment_mu_B": 0, "new_bonds_angstrom": {"O135–H281": 0.99}, "broken_bonds_angstrom": {"Ga6–O135": 3.4, "Ga6–O278": 2.47}}, {"eV_higher": 1.43, "net_spin_moment_mu_B": 0, "new_bonds_angstrom": {"Ga11–H281": 1.72, "Ga31–H281": 1.71}, "broken_bonds_angstrom": {"Ga7–O234": 2.52}}, {"eV_higher": 1.47, "net_spin_moment_mu_B": 0, "new_bonds_angstrom": {"Ga18–H281": 1.55, "Ga22–H281": 1.75}, "broken_bonds_angstrom": {"Ga12–O107": 2.59}}, {"eV_higher": 1.82, "net_spin_moment_mu_B": 0, "new_bonds_angstrom": {"Ga3–O140": 2.03, "Ga3–O254": 2.2, "Ga8–O234": 2.29, "Ga11–H281": 1.82, "Ga12–H281": 1.61}, "broken_bonds_angstrom": {"Ga3–O148": 2.3, "Ga12–O107": 2.86, "Ga12–O135": 2.57}}, {"eV_higher": 2.02, "net_spin_moment_mu_B": 0, "new_bonds_angstrom": {"Ga27–H281": 1.63, "Ga31–H281": 1.62}}, {"eV_higher": 2.36, "net_spin_moment_mu_B": 0, "new_bonds_angstrom": {"Ga21–H281": 1.6, "Ga31–H281": 1.73, "Ga40–O80": 2.1}, "broken_bonds_angstrom": {"Ga21–O80": 3.34}}]}}], "charges_tried_and_not_held": {"HSE06": {"0": "the charge or a change of bonds went elsewhere in the stack"}, "r²SCAN": {"0": "the charge or a change of bonds went elsewhere in the stack"}}, "agreement_of_the_functionals": {"formation_energies_of_one_sign": "2 of 2"}, "run_times": ["r²SCAN relaxation in our DFT code, 27 runs (280 to 281 atoms): 73 to 435 s each on 16 vCPUs (AMD EPYC, AMD EPYC 9755, Intel Xeon).", "search of the defect's forms with the learned potential PET-MAD, 2 runs (281 atoms): 476 to 531 s each on 16 vCPUs (AMD EPYC).", "r²SCAN single point with a search for lower states in our DFT code, 3 runs (280 to 281 atoms): 136 to 191 s each on 16 vCPUs (AMD EPYC).", "r²SCAN rough single points on the proposed forms in our DFT code, 4 runs (281 atoms): 188 to 487 s each on 16 vCPUs (Intel Xeon).", "relaxations with a learned potential, and not DFT, 4 runs (281 atoms): 9 to 20 s each on one shared H100.", "HSE06 relaxation in our DFT code, 3 runs (280 to 281 atoms): 521 to 922 s each on 16 vCPUs (AMD EPYC, Intel Xeon 6975P-C).", "HSE06 single point with a search for lower states in our DFT code (280 atoms): 974 s on 32 vCPUs (Intel Xeon).", "HSE06 relaxation in our DFT code (281 atoms): 1,138 s on 32 vCPUs (AMD EPYC).", "HSE06 single point with a search for lower states in our DFT code, 2 runs (281 atoms): 41 to 42 s each on one H100.", "HISS single point with a search for lower states in our DFT code, 2 runs (281 atoms): 56 to 57 s each on one H100.", "HISS single point with a search for lower states in our DFT code (280 atoms): 731 s on 32 vCPUs (AMD EPYC).", "TASK single point with a search for lower states in our DFT code, 2 runs (281 atoms): 13 to 19 s each on one H100.", "TASK single point with a search for lower states in our DFT code (280 atoms): 152 s on 16 vCPUs (AMD EPYC).", "r²SCAN relaxation in our DFT code (280 atoms): 16 s on one H100.", "HSE06 relaxation in our DFT code, 3 runs (560 to 561 atoms): 33 to 54 s each on one H100."]}